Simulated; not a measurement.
{"formula": "K3MoH8", "space_group": "I-42m", "property": "band gap", "method": {"name": "HSE06, without phonons or spin–orbit coupling", "program": "dft", "known_error": "In our one test on a magnet of a 4d or 5d metal HSE06's gap was about 2 eV wider than the measured one, and in 44 magnetic insulators of 3d metals it missed by 0.7 eV on average."}, "notes": ["Whether the gap is direct is judged in the zone of the magnetic cell, which is twice as large as the crystal's primitive cell and folds its bands.", "Excitations within a partly filled d shell can absorb light far below this gap.", "An atomic sphere holds only a third to three quarters of a 4d or 5d ion's spin.", "The remaining notes are on the crystal's structure and ground state.", "r²SCAN can choose the wrong magnetic order, or give one to a crystal that really has none."], "values": {"band_gap_eV": 3.0, "gap_type": "indirect", "least_direct_gap_eV": 3.11, "sizes_of_the_largest_moments_within_atomic_spheres_μB": {"Mo": 0.39}}, "structure": {"cell": {"a": 6.304, "c": 8.25}, "sites": [["K", "2a", 0, 0, 0], ["K", "4d", 0, 0.5, 0.25], ["Mo", "2b", 0, 0, 0.5], ["H", "8i", 0.1079, 0.1079, 0.3234], ["H", "8i", 0.1967, 0.1967, 0.5543]], "relaxed_in": "r²SCAN", "starting_structure": "a calculated one from the Alexandria database"}, "ground_state": {"method": "r²SCAN", "program": "dft", "energy_above_hull_meV_per_atom": 0, "band_gap_eV": 1.93, "magnetic_order": "antiferromagnetic"}, "run_times": {"this_property": ["HSE06 single point (24 atoms, 32 k-points, spin-polarised): 32 s on 16 vCPUs (Intel Xeon)."]}}